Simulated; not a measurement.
{"formula": "RaCu3O4", "space_group": "Cmmm", "property": "Bader charges", "method": {"name": "r²SCAN+U (U = 3 eV on Cu), with Bader's analysis of the density", "program": "our DFT code", "known_error": "In our tests on over 100 crystals, our DFT code's and VASP's mean charges of an element differed by 0.01 e in the median, and by about 0.3 e at most, in perchlorates, where our DFT code's match a calculation with all the electrons."}, "notes": ["A Bader charge is not an oxidation state: in a salt it's usually smaller, and in an alloy it also counts how the atoms share the space.", "Our own script averages the atoms' charges, and gives any maximum of the density on a bond between two like atoms of a non-metal or metalloid to those atoms.", "The values leave out spin–orbit coupling.", "The remaining notes are on the crystal's structure and ground state.", "Nearly all the compounds of Ra from which the hull is built are copies of like elements' compounds, so a missing competing phase is likelier than usual.", "In our tests on ten oxides and oxychlorides of divalent Cu, the gap in r²SCAN with a U missed measured ones by 0.4 eV on average, and was from 1.0 too narrow to 0.4 too wide.", "r²SCAN+U can choose the wrong magnetic order, or give one to a crystal that really has none."], "values": {"mean_charges_e": {"Ra": 1.63, "Cu": 1.08, "O": -1.22}, "mean_basin_volumes_Å3": {"Ra": 27.9, "Cu": 13.7, "O": 14.4}}, "structure": {"cell": {"a": 5.548, "b": 11.024, "c": 4.141}, "sites": [["Ra", "2a", 0, 0, 0], ["Cu", "2c", 0.5, 0, 0.5], ["Cu", "4j", 0, 0.2474, 0.5], ["O", "8q", 0.241, 0.3718, 0.5]], "relaxed_in": "r²SCAN+U (U = 3 eV on Cu)", "starting_structure": "a guess, made by putting other elements into another crystal's structure, with its cell estimated from like compounds, by learned potentials and a fit to DFT's volumes"}, "ground_state": {"method": "r²SCAN+U", "program": "our DFT code", "energy_above_hull_meV_per_atom": 0, "magnetic_order": "antiferromagnetic"}, "run_times": {"this_property": ["Our DFT code, r²SCAN+U single point with Bader charges (16 atoms, 180 k-points, spin-polarised): 35 s on 16 vCPUs (Intel Xeon)."]}}